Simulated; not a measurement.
{"formula": "NiPd2As4", "space_group": "C2/m", "property": "plasma frequency and Fermi velocity", "method": {"name": "r²SCAN", "program": "The DFT code and BoltzTraP2 26.3.1", "known_error": "In our tests on 28 metals, its plasma frequencies missed the measured ones by 13% in the median and were mostly too high, most of all in the magnets Fe and FeSn, at 1.7 and 2.6 times the measured."}, "notes": ["BoltzTraP2 interpolated the bands from 1352 irreducible k-points. The sums over the Fermi surface are at 300 K, without spin–orbit coupling. The plasma frequency is Drude's, unscreened. All electrons are taken to have one mean free path λ, which isn't calculated. Correlations that make electrons heavier are left out."], "values": {"plasma_frequency_eV": 4.94, "rms_fermi_velocity_1e5_m_per_s": 6.41, "resistivity_times_mean_free_path_1e-16_ohm_m2": 14.0, "lowest_plasma_frequency_eV": 4.23, "highest_plasma_frequency_eV": 5.76, "resistivity_times_mean_free_path_along_best_axis_1e-16_ohm_m2": 10.7, "resistivity_times_mean_free_path_along_worst_axis_1e-16_ohm_m2": 18.2}, "structure": {"cell": {"a": 11.76, "b": 3.673, "c": 6.132, "beta": 117.56}, "sites": [["Ni", "2a", 0, 0, 0], ["Pd", "4i", 0.2727, 0, 0.3108], ["As", "4i", 0.0879, 0, 0.4338], ["As", "4i", 0.373, 0, 0.0227]], "relaxed_in": "r²SCAN", "starting_structure": "a calculated one from the Alexandria database"}, "ground_state": {"method": "r²SCAN", "program": "dft", "energy_above_hull_meV_per_atom": 83, "magnetic_order": "none"}, "notes_on_the_results": {"notes": ["The plasma frequency is 5.76 eV along b, 4.70 at 7° from the normal to the ab plane and 4.23 at 7° from a, with a root mean square of 4.94. On their own k-mesh, these sums have 0.38 states per eV and atom at the Fermi level.", "The resistivity times λ is 10.7 × 10⁻¹⁶ Ω m² along b, 15.2 at 7° from c and 18.2 at 7° from the normal to the bc plane, with a harmonic mean of 14.0."]}, "run_times": {"this_property": ["r²SCAN single point with band energies, 5 runs (7 atoms, 384 k-points): from 10 s (bands at 176 k-points) to 23 s (bands at 1,352 k-points) on 16 vCPUs (AMD EPYC), summing to 73 s.", "BoltzTraP2, band interpolation and Boltzmann transport, 3 runs (7 atoms, 5 bands): from 11 s (176 irreducible k-points) to 22 s (1,352 irreducible k-points) on 4 vCPUs (AMD EPYC), summing to 45 s.", "Together these used 22 vCPU-minutes."]}}